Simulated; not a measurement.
{"formula": "Ba3CaSi2", "space_group": "Ibam", "property": "point defect", "of": {"defect": "P on Si's site"}, "method": {"name": "r²SCAN supercell at one k-point, searched from several starting structures in PBEsol, corrected for its size, and set against HSE06's band edges", "program": "VASP 6.6.1, with our DFT code for the band edges and the permittivity, and pydefect 0.10.1 for the correction"}, "notes": ["Only the nearest neighbours are listed, so longer bonds may be left out."], "caution": "Some of these results are doubtful; see the notes after them.", "structure": {"cell": {"a": 7.693, "b": 16.066, "c": 7.276}, "sites": [["Ba", "4a", 0, 0, 0.25], ["Ba", "8j", 0.204, 0.313, 0], ["Ca", "4b", 0.5, 0, 0.25], ["Si", "8j", 0.2225, 0.6131, 0]], "relaxed_in": "r²SCAN", "starting_structure": "a calculated one from the Alexandria database"}, "values": {"host_band_gap_eV": 0.34, "stable_charges": [1, 0], "further_charges_may_be_stable": true, "transition_levels": [{"charges": "+1/0", "above_valence_band_eV": 0.34, "below_conduction_band_eV": 0.0, "kind": "shallow donor"}], "formation_energy_with_fermi_level_at_valence_band_top_eV": {"+1": -0.18, "0": 0.16}, "formation_energy_with_fermi_level_in_mid_gap_eV": -0.01, "growth_for_these_energies": {"favours_the_defect": "most", "chemical_potentials_from_elements_at_0_K_eV": {"P": -3.13, "Si": -1.34}, "in_equilibrium_with": ["the phases into which the crystal would decompose, in its place", "elemental Ba", "solid BaCaSi from the Materials Project", "solid BaCa₂P₂ (structure by analogy)"]}}, "ground_state": {"method": "r²SCAN", "program": "our DFT code", "energy_above_hull_meV_per_atom": 44, "magnetic_order": "none"}, "notes_on_the_results": {"notes": ["Charges from +1 to −1 were calculated, in a supercell of 48 atoms whose images lie 10.6 Å apart. There, at one mean-value k-point, away from Γ, VASP relaxed ten defect structures with PBEsol, and then, with r²SCAN, the best at each charge that the defect held. A relaxation stops, often at its first step in the second functional, once it is predicted to gain under 4 meV more in the first or 8 meV in the second, and that gain is counted. One that runs out of steps may have up to 50 meV left. The size correction (after Kumagai and Oba) uses a static permittivity of 21 to 63 by axis, from our DFT code's perturbation theory with r²SCAN. That functional gives this crystal a direct gap of only 0.15 eV, so the permittivity is a rough one, from a coarse k-mesh that avoids the points of high symmetry.", "Aligned by the mean electrostatic potential, HSE06's valence-band top lies 0.18 eV below r²SCAN's, and its conduction-band bottom 0.03 eV above r²SCAN's, whose gap is 0.13 eV with the supercell's settings. Unless it is said below, a deep level stays put while those edges move, so its depth changes by that edge's shift.", "The level (+1/0) is shallow: no deeper state of its electron was found by a search that began in PBEsol, and a hydrogen-like model with a calculated band mass of 0.19 free-electron masses binds it by under 0.01 eV.", "At a charge of +1, it has 2 Ca at 2.99 Å and 6 Ba at 3.27 to 3.93 Å, where Si had 2 Ca at 3.09 Å and 6 Ba at 3.26 to 3.83 Å.", "These energies put the crystal 44 meV per atom above its competing phases of other formulas, so it is taken as level with them, which narrows the chemical potentials' range or fixes them.", "At a charge of −1 the extra electrons spread widely from each of the search's usual starting structures that settled in PBEsol, whose conduction band lies too low. So four distorted starting structures were relaxed again at a k-point where that band lies 0.16 eV higher. None gave a settled structure with those electrons localised in the gap. A DX centre isn't ruled out.", "With the Fermi level at the valence-band top, the formation energy is 1.44 eV at a charge of −1. By these runs that charge is never stable, and in a larger cell the defect may not keep it.", "With the Fermi level less than 0.18 eV above the valence-band top its energy is below zero, so it would form until it had pushed the Fermi level back.", "The remaining notes are on the crystal's structure and ground state.", "In r²SCAN, a gap as narrow as this crystal's is often half the real one, or less."], "on_the_method": {"known_error": "Twenty donors' levels were 0.15 eV from measured ones on average, but the seven deeper than 0.1 eV were 0.4 off and the worst 1.4; formation energies were 0.5 eV off for Schottky and Frenkel pairs, nearly all in halides, and a like calculation of neutral oxygen vacancies was 0.8 eV off."}}, "run_times": {"this_property": ["Our DFT code, r²SCAN single point, 2 runs (12 atoms): 5 s (24 k-points) and 9 s (96 k-points) on 4 vCPUs (AMD EPYC).", "Our DFT code, HSE06 single point with band energies, 3 runs (12 atoms, 32 k-points): from 2.4 min to 3.3 min (both of those: bands at 4 k-points) on 16 vCPUs, summing to 8.3 min.", "Our DFT code, r²SCAN single point with band energies (12 atoms, 48 k-points, bands at 4 k-points): 17 s on 4 vCPUs (Intel Xeon).", "Our DFT code, r²SCAN DFPT permittivity and Born charges with their ground state (12 atoms, 16 k-points): 2.3 min on 16 vCPUs (AMD EPYC).", "Our DFT code, r²SCAN DFPT Γ-point phonons with their ground state (12 atoms, 16 k-points): 9.3 min on 16 vCPUs (Intel Xeon).", "pydefect, finite-size charge corrections, 10 runs: 2 to 3 s each on 4 vCPUs (AMD EPYC), summing to 21 s.", "Its runs, timed or not, include those on the perfect crystal, and any on an element, but not those behind its hull of competing phases."]}}